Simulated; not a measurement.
{"formula": "CsMnInF6", "space_group": "Imma", "property": "refractive index and optical absorption", "method": {"name": "r²SCAN+U by independent particles, moved to HSE06's gap, without excitons, local fields, phonons or spin–orbit coupling", "program": "dft", "known_error": "We have no test on magnets, and in our tests on 54 other crystals with direct gaps over 1.2 eV, it missed the refractive index measured below the gap by 3% on average."}, "notes": ["In a magnet one shift for all transitions is crude, and those within an ion's own shell, which colour many such crystals, are missing.", "Spin–orbit coupling, which is left out, may change the gap and this spectrum.", "The onsets share the error of HSE06's gap. We have no test on such magnets, and in our tests on 44 magnetic insulators of 3d metals HSE06 missed the measured gap by 0.7 eV on average.", "The remaining notes are on the crystal's structure and ground state.", "In our tests on five chlorides and bromides, the gap in r²SCAN with a U was up to 1.5 eV too narrow. We have tested no fluoride, whose gap may be several eV too narrow.", "r²SCAN+U can choose the wrong magnetic order, or give one to a crystal that really has none."], "values": {"refractive_index_at_long_wavelengths": 1.47, "electronic_permittivity": 2.15, "refractive_index_at_589_nm": 1.48, "refractive_index_at_589_nm_by_polarisation": {"along a": 1.48, "along b": 1.47, "along c": 1.48}, "birefringence_at_long_wavelengths": 0.007, "birefringence_at_589_nm": 0.008, "abbe_number": 53, "onset_of_direct_absorption_at_1_per_μm_eV": 4.13, "onset_above_band_gap_eV": 0.62, "onset_of_direct_absorption_at_10_per_μm_eV": 7.79, "direct_absorption_at_589_nm_per_μm": 0, "efficiency_of_an_ideal_solar_cell_0.5_μm_thick_by_direct_absorption_percent": 0.1}, "structure": {"cell": {"a": 7.615, "b": 7.856, "c": 11.029}, "sites": [["Cs", "4e", 0, 0.25, 0.5964], ["Mn", "4c", 0.25, 0.25, 0.25], ["In", "4a", 0, 0, 0], ["F", "4e", 0, 0.25, 0.3197], ["F", "4e", 0, 0.25, 0.9302], ["F", "16j", 0.1982, 0.0539, 0.1209]], "relaxed_in": "r²SCAN+U (U = 1.7 eV on Mn)", "starting_structure": "a calculated one from the Alexandria database"}, "ground_state": {"method": "r²SCAN+U", "program": "dft", "energy_above_hull_meV_per_atom": 0, "magnetic_order": "antiferromagnetic"}, "notes_on_the_results": {"notes": ["Every transition is moved up by 1.04 eV, which makes the least direct gap 3.56 eV, as in HSE06. The band gap in HSE06 is 3.51 eV, and without phonons nothing is absorbed between the two.", "The transition across r²SCAN+U's least direct gap, at Γ, is forbidden or nearly so: its Kane energy 2|p|²/m is under 0.01 eV. No transition at that point up to 3.0 eV higher has a mean Kane energy of 1 eV.", "Direct absorption that is under 1 per μm, but can still matter in a thick piece, begins at the least direct gap of 3.56 eV.", "Some polarisation reaches 1 per μm at 4.02 eV, and at 4.28 eV all of them do, a spread of 0.26 eV. By axis, it is first reached at 4.28 eV along a, 4.17 eV along b and 4.02 eV along c.", "Up to 11 eV, the mean ε₂, smoothed by 0.1 eV, has peaks of 0.22 at 4.9 eV and 0.83 at 8.7 eV."]}, "run_times": {"this_property": ["HSE06 single point with band energies (18 atoms, 3×3×3 k-mesh, bands at 6 k-points, spin-polarised): 62 s on 16 vCPUs (Intel Xeon).", "r²SCAN+U single point with independent-particle optics (18 atoms, 5×5×5 k-mesh, 155 bands, k·p interpolation between the k-points, spin-polarised): 95 s on 16 vCPUs (Intel Xeon).", "r²SCAN+U single point with independent-particle optics (18 atoms, 5×5×5 k-mesh, 1 k-point for the optics, 42 empty bands, spin-polarised): 76 s on 16 vCPUs (Intel Xeon).", "Together these used 62 vCPU-minutes."]}}